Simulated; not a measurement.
{"formula": "KFeRhS3", "space_group": "P2_1/m", "property": "electric field gradients and quadrupole couplings", "method": {"name": "r²SCAN", "program": "dft", "known_error": "In our tests on 74 crystals, none a known magnet or with a U, 83 quadrupole couplings lay typically 10% from the measured ones, but small ones can be far off, and in four salts with nearly degenerate d orbitals Fe's Mössbauer splittings were mostly 1.6 to 3 times too large."}, "notes": ["The gradients are for atoms at rest. Vzz is the tensor's principal value of largest size. A coupling is the size of eQVzz/h, for the isotope's tabulated quadrupole moment Q (Stone, IAEA, INDC(NDS)-0833, 2021). A site's number counts its element's sites in the structure's order.", "The gradients are those of the magnetic state, whose order, uneven filling of the orbitals or slight distortion can give a site a gradient or an asymmetry that the structure's symmetry forbids. Where it makes a site's atoms differ, the largest is given. An NQR line leaves out the hyperfine field of that order, which would split it.", "The remaining notes are on the crystal's structure and ground state.", "r²SCAN's large moments can open a gap in a chalcogenide or pnictide of Fe, Co or Ni that is really a metal, as FeSe is, though a real gap may also be over twice as wide.", "r²SCAN can choose the wrong magnetic order, or give one to a crystal that really has none."], "caution": "The crystal's structure or ground state is in some doubt; see the notes after the results.", "values": {"sites": {"K": {"Vzz_1e21_V_per_m2": -1.57, "asymmetry": 0.5, "Vzz_axis": "at 36° to its shortest bond (to S)", "isotope": "39K", "quadrupole_coupling_size_MHz": 2.28, "highest_NQR_line_MHz": 1.19}, "Fe": {"Vzz_1e21_V_per_m2": -6.38, "asymmetry": 0.35}, "Rh": {"Vzz_1e21_V_per_m2": 1.36, "asymmetry": 0.7}, "S1": {"Vzz_1e21_V_per_m2": -6.4, "asymmetry": 0.54, "isotope": "33S", "quadrupole_coupling_size_MHz": 10.7, "highest_NQR_line_MHz": 5.62}, "S2": {"Vzz_1e21_V_per_m2": -5.77, "asymmetry": 0.19, "isotope": "33S", "quadrupole_coupling_size_MHz": 9.68, "highest_NQR_line_MHz": 4.87}, "S3": {"Vzz_1e21_V_per_m2": 3.65, "asymmetry": 0.57, "isotope": "33S", "quadrupole_coupling_size_MHz": 6.13, "highest_NQR_line_MHz": 3.23}}}, "structure": {"cell": {"a": 8.055, "b": 3.668, "c": 9.109, "beta": 112.89}, "sites": [["K", "2e", 0.2241, 0.25, 0.2419], ["Fe", "2e", 0.0917, 0.25, 0.5999], ["Rh", "2e", 0.67, 0.25, 0.1509], ["S", "2e", 0.132, 0.25, 0.8593], ["S", "2e", 0.5293, 0.25, 0.8704], ["S", "2e", 0.7722, 0.25, 0.4491]], "relaxed_in": "r²SCAN", "starting_structure": "a calculated one from the Alexandria database"}, "ground_state": {"method": "r²SCAN", "program": "dft", "energy_above_hull_meV_per_atom": 35, "magnetic_order": "antiferromagnetic"}, "notes_on_the_results": {"notes": ["The remaining notes are on the crystal's structure and ground state.", "In its magnetic order, a distortion strains the crystal by up to 1.5% and shifts atoms by up to 0.10 Å, which is averaged out in the structure that is given."]}, "run_times": {"this_property": ["r²SCAN single point with electric field gradients (24 atoms, 96 k-points, spin-polarised): 49 s on 16 vCPUs (Intel Xeon)."]}}